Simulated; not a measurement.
{"property": "core-level binding energies and their shifts (XPS)", "surface": "bare bixbyite In₂O₃(111)", "species": "HfCl4 (hafnium tetrachloride), after a reaction on the surface. It is split into Cl3Hf (bonded to the surface's In and O) and Cl (bonded to the surface's In). Within the adsorbate 1 Hf–Cl bond opened.", "structure_from": "r²SCAN+rVV10 in our DFT code relaxed it, after a search with a learned potential. That search was for the whole adsorbate and met this product on the way, so other products may lie lower, and the barrier to it wasn't calculated. In that functional it lies at -3.62 eV from the clean slab and the free adsorbate.", "series": ["Core levels of the products of the adsorption of compounds of Hf on bare bixbyite In₂O₃(111), changing the ligands", "Core levels of the products of the adsorption of the compounds MCl4 on bare bixbyite In₂O₃(111), changing the central atom M", "Core levels of the products of the adsorption of HfCl4 on bare oxides, changing the oxide", "Core levels of the products of the adsorption of HfCl4 on bixbyite In₂O₃(111), changing how the surface is ended"], "slab": "The slab was cut from the bulk crystal, with 3 trilayers, of which the lowest is held. Its back is bare and relaxed. Here its cell has 72 O, 48 In, Hf and 4 Cl in all, on 1.78 nm², which makes 0.56 of the added species per nm².", "definition": "A binding energy is the energy that takes one electron out of that atom's core shell, with the other electrons relaxed and the nuclei held, as in the main line of an X-ray photoelectron spectrum (XPS). It counts from the clean face's vacuum level, with the substrate's own lines held where they are on the clean face, as spectra are aligned in practice. A measured spectrum counts from the sample's Fermi level, and so lies several eV lower, so it's the distances between the lines here, the substrate's included, that compare with one. A shift is this line less the other, so that a positive one is a higher binding energy. Its initial-state part is the change in the depth of the shell's Kohn–Sham level without a hole, and its final-state part is the rest, which is negative where the hole is better screened. Satellites, multiplets and vibrations are left out.", "method": "Plane-wave PAW DFT in VASP 6.6.1, in r²SCAN, HSE06 and PBEsol, all on that one structure, with a cutoff of 450 eV, real-space projectors, Gaussian smearing of 0.05 eV, the Γ point, and the Coulomb kernel cut off across the vacuum. The PAW files are O, In_d, Hf_sv_GW and Cl_GW. Each energy is the difference of two self-consistent total energies, with and without the hole (ΔSCF). The hole is spherical and has no spin, and the rest of the core is frozen. The runs have no spin. The electron leaves the slab. Our own classical correction turns the thin slab, with a hole in every cell, into a thick solid with one hole. It treats the hole as a charge in a layered dielectric (after Komsa and Pasquarello, Phys. Rev. Lett. 110, 095505, 2013), whose permittivity is the slab's own answer to a field in r²SCAN. With a hole the bands' fillings are held, with few or no empty bands, so VASP's warnings of too few bands and of their order are expected. The energy is minimised until a step gains under 3 meV, or for at most 16 steps (twice, if those still gain over 30), in PBEsol from the ground state's orbitals, and then in each other functional from the last one's. That aims at the state which grows out of the ground state, though where the hole pulls an empty level down, electrons can drift into it. Charges are Bader's, from critic2, and count the hole's own. They're only a rough guide to a shift, since a hole makes its atom's basin swell, and the border between two atoms of one element moves easily. So a species' gain of Bader electrons overstates what the hole draws from the slab, most of all where its atom is bonded to the surface. A bond here is a distance within about 0.4 Å of the sum of two covalent radii.", "scale": "The calculation gives only differences, so each functional is made to match one measured line of each element, which no shift depends on: Hf 4f7/2 at 14.2 eV from the Fermi level in hafnium (as given by the X-Ray Data Booklet), with HSE06 made to match r²SCAN on HfCl4 gas instead; Cl 2p3/2 at 207.39 eV in HCl gas (as given by Beach, 1985); In 3d5/2 at 443.9 eV from the Fermi level in indium (as given by the X-Ray Data Booklet), with HSE06 made to match r²SCAN on InMe3 gas instead; O 1s at 539.9 eV in H2O gas (as given by Ozaki et al., 2016). ", "known_errors": "Our lab check was on OH, water and small molecules on oxides, half of them on TiO₂. r²SCAN missed 14 measured shifts between two lines of one element in one sample by 0.30 eV on average, or 11% of their mean size (HSE06 by 0.31 eV and PBEsol by 0.29 eV), and by 1.1 at most, and had the right sign in 14 of the 14 of 0.2 eV or more. It missed 4 distances between lines of unlike elements by 0.34 eV on average, or 0.16% (HSE06 by 0.26 eV and PBEsol by 0.53 eV), and by 0.5 at most. That met our own marks. It had no case like this one, with such a species on this sort of substrate, so these values' errors may be larger. A transition metal's own line in a compound is less sure: r²SCAN missed 6 measured shifts of Ti, Cr, Fe and Co between gases by 0.45 eV on average, or 18% (HSE06 by 0.30 eV). The scale of Hf and In is set in a metallic crystal, and carries over to other materials less well. On such scales r²SCAN's binding energies of gases were off from measurements by -0.1 to +0.1 eV for Sn, -1.2 to -0.3 eV for Ti, -1.1 to -0.3 eV for Cr, +0.3 to +0.4 eV for Fe and +0.2 to +0.9 eV for Co (at most 0.3%), and no other element was tested. A distance between such a line and another element's has that error too, and shifts between like compounds should be surer. On the molecules by which we chose the PAW files, r²SCAN's shifts differed on average from those of all-electron PySCF, whose whole core relaxes, by 0.04 eV for Hf (2%; 3 molecules; 0.25 eV in the final-state part alone), 0.09 eV for Cl (3%; 7 molecules; 0.03 eV in the final-state part alone), 0.04 eV for In (2%; 3 molecules; 0.08 eV in the final-state part alone) and 0.03 eV for O (2%; 8 molecules; 0.05 eV in the final-state part alone). In tests on a few insulators and semiconductors, a line moved by 0.03 eV on average and 0.16 at most with the holes twice as far apart, at the same coverage (21 holes, in PBEsol); by 0.03 eV on average and 0.10 at most with a thicker slab (9 holes, in PBEsol); by 0.01 eV on average and 0.08 at most with a finer k-mesh (15 holes, in PBEsol); by 0.03 eV on average and 0.13 at most with a cutoff of 600 eV and exact projectors (9 holes, in r²SCAN). Between our thin slabs of one compound, the distance of the substrate's own lines from each other varies by up to about 0.4 eV (0.7 in SrTiO₃). No shift of a surface species from a free molecule was checked against measurements, and such a one also has the error of the face's vacuum level. The lines are for this coverage, and include the field of the species in the other cells. In three PBEsol tests outside metals, a quarter of the coverage moved a line by 0.14 to 0.37 eV, or 14 to 27% of the species' change to the vacuum level. A line also depends on its structure: bonds 0.02 Å shorter moved one molecule's Hf 4f by 0.22 eV.", "substrate": {"about": "Its own lines are of a hole on one atom near the clean slab's middle, which is only 4 Å under its outermost atoms, moved by their initial-state shifts to the mean of that element's atoms there.", "binding_energy_eV": {"In 3d5/2": {"r²SCAN": 449.37, "HSE06": 449.38, "PBEsol": 449.3}, "O 1s": {"r²SCAN": 534.94, "HSE06": 534.9, "PBEsol": 535.11}}, "standard_deviation_of_those_atoms'_levels_in_r²SCAN_eV": {"In": 0.1, "O": 0.14}, "electronic_permittivity_in_the_slab's_middle_in_r²SCAN": 4.5, "change_of_the_vacuum_level_from_the_clean_face's_in_r²SCAN_eV": 0.79}, "lines": [{"line": "Hf 4f7/2", "atom": "Hf1", "which_is": "Hf in Cl3Hf, bonded to 3 Cl, and to 3 O of the surface", "atoms_like_it_with_itself": 1, "bond_lengths_ang": {"Cl": [2.32, 2.48, 2.6], "surface O": [2.04, 2.11, 2.29]}, "height_over_the_clean_face's_outermost_heavy_atom_ang": 1.0, "binding_energy_eV": {"r²SCAN": 22.17, "HSE06": 22.14, "PBEsol": 21.78}, "shifts": [{"from": "free HfCl4's Hf bonded to 4 Cl", "eV": {"r²SCAN": -2.1, "HSE06": -2.13, "PBEsol": -2.11}, "initial-state_part_in_r²SCAN_eV": -0.83, "final-state_part_in_r²SCAN_eV": -1.27}], "in_r²SCAN": {"bader_charge_without_and_with_the_hole_e": [2.49, 2.54], "species'_gain_of_bader_electrons_with_the_hole": 0.5, "correction_for_the_hole's_images_already_included_eV": 1.87}}, {"line": "Cl 2p3/2", "atom": "Cl2", "which_is": "Cl, bonded to 2 In of the surface", "atoms_like_it_with_itself": 1, "bond_lengths_ang": {"surface In": [2.66, 2.82]}, "height_over_the_clean_face's_outermost_heavy_atom_ang": 0.8, "binding_energy_eV": {"r²SCAN": 203.32, "HSE06": 203.28, "PBEsol": 203.37}, "shifts": [{"from": "free HfCl4's Cl bonded to Hf", "eV": {"r²SCAN": -2.8, "HSE06": -2.87, "PBEsol": -2.77}, "initial-state_part_in_r²SCAN_eV": -1.15, "final-state_part_in_r²SCAN_eV": -1.65}], "in_r²SCAN": {"bader_charge_without_and_with_the_hole_e": [-0.65, 0.03], "species'_gain_of_bader_electrons_with_the_hole": 0.27, "correction_for_the_hole's_images_already_included_eV": 1.8}}, {"line": "Cl 2p3/2", "atom": "Cl3", "which_is": "Cl in Cl3Hf, bonded to Hf, and to In of the surface", "atoms_like_it_with_itself": 2, "bond_lengths_ang": {"Hf": [2.48], "surface In": [2.76]}, "height_over_the_clean_face's_outermost_heavy_atom_ang": 1.9, "binding_energy_eV": {"r²SCAN": 203.81, "HSE06": 203.81, "PBEsol": 203.83}, "shifts": [{"from": "free HfCl4's Cl bonded to Hf", "eV": {"r²SCAN": -2.31, "HSE06": -2.34, "PBEsol": -2.31}, "initial-state_part_in_r²SCAN_eV": -1.02, "final-state_part_in_r²SCAN_eV": -1.29}], "in_r²SCAN": {"bader_charge_without_and_with_the_hole_e": [-0.65, 0.05], "species'_gain_of_bader_electrons_with_the_hole": 0.25, "range_of_the_like_atoms'_initial-state_shifts_from_this_one_eV": [0.0, 0.28], "correction_for_the_hole's_images_already_included_eV": 1.95}}, {"line": "Cl 2p3/2", "atom": "Cl4", "which_is": "Cl in Cl3Hf, bonded to Hf", "atoms_like_it_with_itself": 1, "bond_lengths_ang": {"Hf": [2.32]}, "height_over_the_clean_face's_outermost_heavy_atom_ang": 2.7, "binding_energy_eV": {"r²SCAN": 203.65, "HSE06": 203.63, "PBEsol": 203.71}, "shifts": [{"from": "free HfCl4's Cl bonded to Hf", "eV": {"r²SCAN": -2.48, "HSE06": -2.52, "PBEsol": -2.43}, "initial-state_part_in_r²SCAN_eV": -1.34, "final-state_part_in_r²SCAN_eV": -1.14}], "in_r²SCAN": {"bader_charge_without_and_with_the_hole_e": [-0.6, 0.11], "species'_gain_of_bader_electrons_with_the_hole": 0.27, "correction_for_the_hole's_images_already_included_eV": 2.04}}, {"line": "In 3d5/2", "atom": "In5", "which_is": "surface In bonded to 5 O, and to Cl of the species", "atoms_like_it_with_itself": 1, "bond_lengths_ang": {"O": [2.12, 2.14, 2.19, 2.19, 2.23], "species Cl": [2.82]}, "height_over_the_clean_face's_outermost_heavy_atom_ang": -0.8, "binding_energy_eV": {"r²SCAN": 449.29, "HSE06": 449.28, "PBEsol": 449.25}, "shifts": [{"from": "the substrate's own line", "eV": {"r²SCAN": -0.08, "HSE06": -0.1, "PBEsol": -0.05}, "initial-state_part_in_r²SCAN_eV": -0.19, "final-state_part_in_r²SCAN_eV": 0.11}], "in_r²SCAN": {"bader_charge_without_and_with_the_hole_e": [1.9, 2.31], "correction_for_the_hole's_images_already_included_eV": 1.7}}, {"line": "In 3d5/2", "atom": "In6", "which_is": "surface In bonded to 5 O, and to Cl of the species", "atoms_like_it_with_itself": 3, "bond_lengths_ang": {"O": [2.09, 2.14, 2.15, 2.2, 2.27], "species Cl": [2.61]}, "height_over_the_clean_face's_outermost_heavy_atom_ang": -1.1, "binding_energy_eV": {"r²SCAN": 449.84, "HSE06": 449.85, "PBEsol": 449.73}, "shifts": [{"from": "the substrate's own line", "eV": {"r²SCAN": 0.47, "HSE06": 0.47, "PBEsol": 0.43}, "initial-state_part_in_r²SCAN_eV": 0.43, "final-state_part_in_r²SCAN_eV": 0.04}], "in_r²SCAN": {"bader_charge_without_and_with_the_hole_e": [1.88, 2.31], "range_of_the_like_atoms'_initial-state_shifts_from_this_one_eV": [-0.04, 0.16], "correction_for_the_hole's_images_already_included_eV": 1.72}}, {"line": "O 1s", "atom": "O7", "which_is": "surface O bonded to 3 In, and to Hf of the species", "atoms_like_it_with_itself": 3, "bond_lengths_ang": {"In": [2.23, 2.27, 2.48], "species Hf": [2.04]}, "height_over_the_clean_face's_outermost_heavy_atom_ang": -0.2, "binding_energy_eV": {"r²SCAN": 535.34, "HSE06": 535.29, "PBEsol": 535.47}, "shifts": [{"from": "the substrate's own line", "eV": {"r²SCAN": 0.4, "HSE06": 0.39, "PBEsol": 0.36}, "initial-state_part_in_r²SCAN_eV": 0.25, "final-state_part_in_r²SCAN_eV": 0.15}], "in_r²SCAN": {"bader_charge_without_and_with_the_hole_e": [-1.29, -0.81], "range_of_the_like_atoms'_initial-state_shifts_from_this_one_eV": [-0.02, 0.13], "correction_for_the_hole's_images_already_included_eV": 1.78}}], "agreement_of_the_functionals": {"shifts_whose_sign_they_agree_on": 6, "shifts_whose_sign_they_disagree_on": 0, "other_shifts_within_0.1_eV_of_zero_in_one_or_more": 1, "their_mean_span": "0.05 eV, or 4% of the shifts' mean size"}, "clean_face's_top_atoms'_binding_energies_in_r²SCAN_eV": ["O bonded to 3 In, 0.0 Å deep: 534.11", "In bonded to 6 O, 0.8 Å deep: 448.85", "In bonded to 6 O, 1.1 Å deep: 449.18", "In bonded to 5 O, 0.9 Å deep: 449.55", "O bonded to 4 In, 1.8 Å deep: 534.76", "O bonded to 3 In, 0.4 Å deep: 534.51", "O bonded to 3 In, 0.5 Å deep: 534.94"], "structure": {"about": "In Å, with z along the outward normal. The atoms with lines are numbered, and the rest of the species and the slab's nearest atoms follow.", "cell_ang": [[14.324, 0.0, 0.0], [-7.162, 12.405, 0.0], [0.0, 0.0, 21.0]], "atoms": ["Hf1 0.00 0.00 0.00", "Cl2 -1.60 -4.70 -0.18", "Cl3 0.02 2.30 0.94", "Cl4 -1.11 -1.02 1.77", "In5 -3.79 -3.89 -1.76", "In6 1.95 -1.07 -2.08", "O7 -1.46 0.73 -1.21", "Cl 2.30 -1.09 0.50", "O 3.77 -0.19 -2.61", "O -0.08 -1.57 -1.40", "O -3.63 -1.92 -0.99", "O 1.51 -0.91 -4.17", "O -5.55 -5.00 -1.26", "O 2.07 -3.20 -2.28", "O -2.03 -3.22 -2.86", "O -3.33 -5.84 -2.63", "O -5.33 -2.83 -2.99", "In -2.09 -1.15 -2.22", "In -0.12 2.46 -1.81", "O 1.47 1.05 -1.41", "In -3.58 1.83 -1.89", "In -0.08 -3.76 -2.14", "O -2.09 3.22 -2.44", "O -3.65 0.08 -3.05", "O -0.04 -5.83 -2.54", "In -1.78 -7.18 -2.01", "In 3.38 0.20 -4.75", "In 2.09 -2.93 -4.80", "O 0.19 4.51 -1.52", "In -5.35 -0.94 -1.75", "In -7.12 -3.74 -2.03", "In -5.11 -6.95 -1.84"]}, "run_times": ["the ground state of a slab in VASP, in PBEsol and then r²SCAN and then HSE06, with its answer to a field (125 atoms): 4,867 s on 16 vCPUs (AMD EPYC).", "a core hole of a slab in VASP, in PBEsol and then r²SCAN and then HSE06, 7 runs (125 atoms): 2,975 to 4,706 s each on 16 vCPUs (AMD EPYC, Intel Xeon)."]}